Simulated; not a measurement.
{"material": "amorphous In₆₅Ga₂₀Al₁₅ oxide", "family": "amorphous oxide semiconductors", "design": {"base": "In", "second": "Al", "second_percent": 15, "third": "Ga", "third_percent": 20, "fourth": null, "fourth_percent": 0}, "nominal_atomic_percent": {"Al": 6.0, "Ga": 8.0, "In": 26.0, "O": 60.0}, "method": "One cell of this glass, which learned potentials quenched from the melt and DFT then relaxed. One cell's values scatter about the glass's. Springs kept the hot anions from pairing. So fast a quench leaves more disorder than a real glass has, and the composition may really crystallise or unmix. VASP then calculated the cells in r²SCAN+rVV10 at one k-point, without spin. A cell counts as relaxed if no force is over 0.15 eV/Å. A learned potential proposes how the ions follow a strain or a field, and directions in which it slides are pinned. That can leave one cell's modulus a fifth too high. The moduli are Voigt's averages, an upper bound. Neighbours are counted within 1.32 times the cation's usual distance to its three nearest anions, and their means are over the cations. The mean bond length averages each kind of bond's median. The formation energy is from the elements' crystals and molecules, whose runs had their own cutoff and k-meshes, with no correction. The electrons' responses are plain r²SCAN's. ε∞ is from our DFT code, by perturbation theory on a 3×3×3 mesh, with the cells as VASP had relaxed them. The ions' part of κ is VASP's, with Born charges from a finite field at one k-point. The spectrum is VASP's, of independent electrons on a 3×3×3 mesh, with the empty bands raised by HSE06's shift. Tauc's line is fitted where α is 30,000 to 200,000 per cm, and no gap is given where it ends well below the cells' lowest transitions. The index is at 633 nm, from our DFT code's ε∞, with that spectrum's dispersion.", "check_against_measurements": {"summary": "Against measurements on dense films and bulk glasses of oxides and oxynitrides, this method's mean error, and its root-mean-square error in a change, were: density 1% low and 5% (45 cases); Young's modulus 18% low and 21% (29 cases); index 1% high and 3% (34 cases); dielectric constant κ 3% low and 37% (76 cases); Tauc gap 13% low and 23% (31 cases, and 1 with no value). Over amorphous materials of all sorts, they were 1% high and 2% for 50 bond lengths, and 1% high and 13% for 53 coordination numbers. No formation energy or thermal conductivity was compared. Those cases had ε∞ from VASP's finite field at one k-point, so the index and κ with our DFT code's ε∞ haven't been compared with measurements.", "properties": {"density": {"bar": "met", "least_change_taken_as_resolved": "12%"}, "Young's modulus": {"bar": "missed, with an error in a change of 21% (23% among films), against a bar of 11% and 64% for predicting no change", "least_change_taken_as_resolved": "26%"}, "refractive index": {"bar": "missed, with an error in a change of 4.1% among films, against a bar of 3.5% and 19% for predicting no change", "least_change_taken_as_resolved": "7%"}, "dielectric constant κ": {"bar": "missed, with an error in a change of 37% (45% among films), against a bar of 15% and 90% for predicting no change", "least_change_taken_as_resolved": "57%"}, "mean bond length": {"bar": "missed, with an error in a change of 2.7% among films, against a bar of 2% and 22% for predicting no change", "least_change_taken_as_resolved": "4%"}, "mean coordination number": {"bar": "missed, with an error in a change of 13% (15% among films), against a bar of 10% and 69% for predicting no change", "least_change_taken_as_resolved": "17%"}}}, "atoms_in_the_cell": {"Al": 6, "Ga": 8, "In": 26, "O": 60}, "density_g_per_cm3": 6.063, "youngs_modulus_gpa": 97.548, "mean_coordination": 5.225, "mean_bond_length_angstrom": 2.049, "formation_energy_ev_per_atom": -2.024, "static_dielectric_constant": 17.487, "refractive_index": 2.065, "bulk_modulus_gpa": 78.988, "shear_modulus_gpa": 37.688, "electronic_dielectric_constant": 4.064, "hse06_gap_between_levels_at_gamma_ev": 2.694, "failures": [], "structure_from_the_learned_potential": {"cubic_cell_side_angstrom": 10.883, "positions_angstrom": {"Al": [[6.294, 3.051, 7.006], [0.817, 1.452, 4.836], [6.652, 10.876, 7.18], [1.925, 10.565, 2.102], [6.86, 10.857, 4.04], [2.46, 2.454, 2.486]], "Ga": [[4.513, 4.818, 9.17], [7.252, 4.342, 9.723], [5.526, 7.731, 3.333], [9.101, 6.998, 9.844], [0.56, 4.128, 4.941], [0.194, 7.677, 1.754], [9.495, 8.867, 7.147], [4.062, 8.413, 6.221]], "In": [[10.328, 4.258, 8.338], [5.329, 10.592, 1.497], [7.038, 6.448, 7.325], [1.646, 10.513, 7.146], [4.322, 5.228, 5.492], [4.078, 1.057, 5.153], [6.199, 6.554, 0.643], [8.055, 4.631, 5.086], [9.324, 4.421, 1.382], [1.651, 4.85, 10.736], [2.233, 6.838, 8.447], [8.682, 2.064, 3.41], [3.114, 8.11, 0.693], [2.953, 1.523, 10.34], [8.636, 9.505, 0.663], [10.4, 9.813, 4.108], [0.85, 7.046, 5.192], [5.742, 3.251, 2.344], [5.888, 8.712, 9.306], [2.681, 3.178, 7.312], [6.455, 1.385, 9.835], [9.851, 1.895, 10.49], [8.772, 7.146, 3.642], [9.167, 1.416, 6.669], [0.675, 9.597, 9.961], [2.988, 5.54, 2.691]], "O": [[5.745, 3.436, 8.801], [4.649, 4.527, 3.593], [1.684, 6.549, 1.266], [0.904, 8.185, 3.494], [10.857, 0.158, 5.886], [4.597, 2.652, 6.422], [0.226, 9.161, 7.948], [8.756, 7.442, 8.073], [8.279, 4.651, 8.055], [1.817, 0.399, 9.091], [5.125, 8.537, 0.264], [10.014, 6.161, 2.27], [0.915, 4.126, 6.782], [10.202, 2.498, 4.992], [5.992, 0.12, 5.557], [3.367, 5.94, 10.087], [2.493, 8.541, 9.611], [6.609, 1.357, 2.914], [3.578, 5.21, 7.478], [7.913, 2.744, 10.469], [1.151, 9.325, 1.141], [2.112, 5.427, 4.62], [6.992, 6.962, 2.533], [10.134, 5.427, 4.956], [7.131, 1.605, 7.759], [9.408, 8.848, 2.481], [6.064, 6.014, 9.29], [10.244, 7.999, 10.843], [7.581, 8.04, 10.427], [10.729, 3.822, 10.552], [2.143, 1.532, 6.086], [0.487, 5.931, 9.112], [2.326, 7.708, 6.577], [8.385, 5.524, 10.733], [4.815, 1.423, 0.285], [9.926, 8.235, 5.447], [3.502, 9.845, 2.038], [7.629, 2.696, 5.642], [8.601, 0.124, 4.223], [1.471, 2.878, 3.869], [1.095, 0.227, 3.554], [1.934, 1.256, 1.257], [2.646, 3.875, 1.48], [5.496, 8.029, 7.374], [4.341, 6.977, 2.081], [4.587, 7.293, 4.858], [5.884, 4.453, 0.599], [9.817, 2.417, 1.747], [3.423, 10.112, 6.078], [7.055, 10.766, 0.359], [6.176, 4.763, 6.368], [5.661, 10.606, 8.595], [7.582, 6.648, 5.249], [7.832, 4.001, 3.028], [3.927, 1.738, 3.194], [8.294, 10.251, 7.079], [6.1, 9.51, 3.221], [9.916, 10.766, 10.516], [10.145, 2.163, 8.338], [2.867, 3.362, 9.383]]}}, "structure_relaxed_by_dft": {"cubic_cell_side_angstrom": 10.851, "positions_angstrom": {"Al": [[6.275, 3.048, 6.989], [0.808, 1.453, 4.831], [6.605, 10.838, 7.175], [1.951, 10.537, 2.111], [6.846, 10.798, 4.05], [2.434, 2.446, 2.476]], "Ga": [[4.474, 4.808, 9.147], [7.206, 4.329, 9.712], [5.55, 7.661, 3.339], [9.19, 6.928, 9.765], [0.534, 4.122, 4.931], [0.207, 7.662, 1.75], [9.471, 8.839, 7.124], [4.048, 8.384, 6.185]], "In": [[10.263, 4.227, 8.312], [5.355, 10.558, 1.511], [7.015, 6.44, 7.298], [1.65, 10.477, 7.124], [4.291, 5.173, 5.479], [4.061, 1.065, 5.13], [6.225, 6.544, 0.62], [7.973, 4.633, 5.035], [9.276, 4.402, 1.379], [1.632, 4.842, 10.728], [2.165, 6.839, 8.433], [8.632, 2.06, 3.409], [3.135, 8.081, 0.695], [2.98, 1.535, 10.33], [8.616, 9.439, 0.632], [10.381, 9.791, 4.089], [0.846, 7.026, 5.182], [5.677, 3.2, 2.269], [5.876, 8.691, 9.272], [2.649, 3.169, 7.309], [6.446, 1.388, 9.814], [9.839, 1.882, 10.482], [8.773, 7.126, 3.635], [9.123, 1.401, 6.65], [0.701, 9.598, 9.947], [2.995, 5.527, 2.697]], "O": [[5.711, 3.41, 8.777], [4.647, 4.481, 3.577], [1.693, 6.526, 1.275], [0.929, 8.17, 3.493], [10.821, 0.149, 5.878], [4.57, 2.661, 6.399], [0.238, 9.125, 7.94], [8.765, 7.379, 8.006], [8.219, 4.615, 8.029], [1.845, 0.427, 9.058], [5.142, 8.531, 0.274], [10.008, 6.127, 2.264], [0.889, 4.134, 6.782], [10.164, 2.494, 4.987], [5.964, 0.126, 5.551], [3.315, 5.944, 10.055], [2.512, 8.536, 9.579], [6.572, 1.314, 2.905], [3.533, 5.201, 7.459], [7.903, 2.738, 10.463], [1.183, 9.301, 1.146], [2.094, 5.404, 4.614], [7.02, 6.925, 2.5], [10.064, 5.42, 4.945], [7.112, 1.603, 7.733], [9.395, 8.828, 2.47], [6.017, 6.013, 9.243], [10.241, 7.99, 10.816], [7.595, 7.997, 10.329], [10.704, 3.811, 10.518], [2.126, 1.54, 6.077], [0.365, 5.972, 9.092], [2.305, 7.701, 6.564], [8.374, 5.513, 10.694], [4.838, 1.481, 0.347], [9.895, 8.212, 5.418], [3.528, 9.824, 2.043], [7.587, 2.692, 5.608], [8.583, 0.124, 4.244], [1.459, 2.877, 3.86], [1.117, 0.236, 3.554], [1.917, 1.248, 1.246], [2.654, 3.861, 1.474], [5.51, 8.054, 7.32], [4.365, 6.934, 2.063], [4.551, 7.235, 4.835], [5.862, 4.445, 0.552], [9.801, 2.402, 1.763], [3.403, 10.085, 6.025], [7.059, 10.736, 0.345], [6.147, 4.755, 6.354], [5.6, 10.602, 8.592], [7.508, 6.663, 5.206], [7.778, 3.981, 2.99], [3.901, 1.726, 3.171], [8.245, 10.205, 7.088], [6.112, 9.443, 3.235], [9.896, 10.731, 10.488], [10.099, 2.136, 8.322], [2.855, 3.37, 9.374]]}}, "run_times": ["r²SCAN response to a field in our DFT code, 3 runs (100 atoms): 26 to 27 s each on one H100."]}